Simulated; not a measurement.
{"formula": "ZrGeSb", "space_group": "P4/nmm", "property": "electric field gradients and quadrupole couplings", "method": {"name": "r²SCAN", "program": "dft", "known_error": "In our tests on 74 crystals, 83 quadrupole couplings of various elements lay typically 10% from the measured ones, and within 25% four times in five, though small ones can be far off."}, "notes": ["The gradients are for atoms at rest. Vzz is the tensor's principal value of largest size. A coupling is the size of eQVzz/h, for the isotope's tabulated quadrupole moment Q (Stone, IAEA, INDC(NDS)-0833, 2021).", "Spin–orbit coupling is left out, which can move the gradients at and beside Sb. In our tests it moved some heavy elements' by next to nothing, and Bi's in Bi₂Se₃ by over half."], "caution": "Some of these results are doubtful; see the notes after them.", "structure": {"origin_choice": 2, "cell": {"a": 3.826, "c": 8.687}, "sites": [["Zr", "2c", 0.25, 0.25, 0.2496], ["Ge", "2a", 0.75, 0.25, 0], ["Sb", "2c", 0.25, 0.25, 0.6113]], "relaxed_in": "r²SCAN", "starting_structure": "a calculated one from the Materials Project"}, "values": {"sites": {"Zr": {"Vzz_1e21_V_per_m2": -1.52, "asymmetry": 0.0, "isotope": "91Zr", "quadrupole_coupling_size_MHz": 6.49, "highest_NQR_line_MHz": 1.95}, "Ge": {"Vzz_1e21_V_per_m2": -17.3, "asymmetry": 0.0, "isotope": "73Ge", "quadrupole_coupling_size_MHz": 81.9, "highest_NQR_line_MHz": 13.6}, "Sb": {"Vzz_1e21_V_per_m2": 6.86, "asymmetry": 0.0, "Vzz_axis": "along c (towards a neighbouring Zr)", "isotope": "121Sb", "quadrupole_coupling_size_MHz": 90.0, "highest_NQR_line_MHz": 27.0}}}, "ground_state": {"method": "r²SCAN", "program": "dft", "energy_above_hull_meV_per_atom": 0, "magnetic_order": "none"}, "notes_on_the_results": {"notes": ["By Löwdin's projections, Sb's p orbital along the axis of Vzz holds 1.14 electrons, and the two across it 1.17 each on average. These counts move charge from anions to cations, so they compare only between sites with like neighbours, and to about 0.03 electron. So small an imbalance says little about the gradient.", "At Zr and Ge, a coarser mesh of k-points may change the gradient by up to a quarter, or by 0.04 × 10²¹ V/m² where it is small."]}, "run_times": {"this_property": ["r²SCAN single point with electric field gradients (6 atoms, 3,072 k-points): 5 s on 16 vCPUs (AMD EPYC).", "r²SCAN single point with electric field gradients (6 atoms, 1,440 k-points): 9 s on 4 vCPUs (AMD EPYC).", "r²SCAN single point (6 atoms, 648 k-points): 7 s on 4 vCPUs (AMD EPYC).", "Together these used 2.4 vCPU-minutes."]}}